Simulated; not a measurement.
{"formula": "CuCrZrS4", "space_group": "Imma", "property": "magnetic ground state among collinear orders", "method": {"name": "r²SCAN", "program": "dft", "known_error": "On insulators without a U in our tests, it told rightly whether a magnet has a net moment or is an antiferromagnet in 124 of 135, missed measured ordered moments by 0.4 μB on average, and gave an order to 9 of 22 that really have none. Its competing phases and elements may have used one too. Put on one zero, their energies agreed within 0.13 meV per atom in nine of ten, but about one magnetic run in fifty ended in another state."}, "notes": ["The moments are spins alone, and a site's is that within a sphere whose radius is about 0.4 of its atom's shortest bond.", "A label such as S2 counts that element's sites, in the structure's order."], "caution": "Some of these results are doubtful; see the notes after them.", "structure": {"cell": {"a": 7.245, "b": 7.204, "c": 10.112}, "sites": [["Cu", "4e", 0, 0.25, 0.6203], ["Cr", "4a", 0, 0, 0], ["Zr", "4c", 0.25, 0.25, 0.25], ["S", "8h", 0, -0.0006, 0.7581], ["S", "8i", 0.2291, 0.25, 0.9977]], "relaxed_in": "r²SCAN", "starting_structure": "a calculated one from the Materials Project"}, "values": {"magnetic_order": "antiferromagnetic", "kind_of_order_is_decided_in_this_method": true, "net_moment_μB_per_formula_unit": 0.0, "site_moments_μB": {"Cr": [2.76, -2.76], "S2": [0.04, -0.04]}, "list_of_orders": [{"order": "the ground state's order (spins opposed in none of the Cr–Cr pairs at 3.60 Å, all at 6.22 Å and none at 7.24 Å)", "energy_meV_per_magnetic_atom": -13.6}, {"order": "spins opposed in none of the Cr–Cr pairs at 3.60 Å, half at 6.22 Å and all at 7.24 Å", "energy_meV_per_magnetic_atom": -7.1}, {"order": "spins opposed in half of the Cr–Cr pairs at 3.60 Å, half at 6.22 Å and all at 7.24 Å", "energy_meV_per_magnetic_atom": -2.1}, {"order": "spins opposed in half of the Cr–Cr pairs at 3.60 Å, half at 6.22 Å and none at 7.24 Å", "energy_meV_per_magnetic_atom": -1.4}, {"order": "parallel spins", "energy_meV_per_magnetic_atom": 0}, {"order": "spins opposed in all of the Cr–Cr pairs at 3.60 Å, none at 6.22 Å and none at 7.24 Å", "energy_meV_per_magnetic_atom": 4.5}]}, "ground_state": {"method": "r²SCAN", "program": "dft", "energy_above_hull_meV_per_atom": 0}, "notes_on_the_results": {"notes": ["By their coarse meshes of k-points, the list's energies can be several meV off.", "Spins are parallel out to 3.60 Å, and opposed in all of the Cr–Cr pairs at 6.22 Å and in all at 7.19 Å. The spins form alternating (001) layers, 5.1 Å apart.", "This is the lowest state found from nine collinear starts. The list's distances and energies, per Cr, are from rougher runs with fewer k-points, on the structure relaxed from parallel spins. With the full k-points, and relaxed only where that promised a gain, this state lies 13.5 meV per Cr below parallel spins. Relaxing this order promised next to no gain, so its structure is the one to which the parallel start relaxed. The list leaves out further states, from +7.3 up. In the list, the state at 0 is a metal.", "Without a U, the gap in r²SCAN of a compound with moments on an open d shell can be several times too narrow."]}}